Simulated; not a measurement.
{"formula": "K2Hg(NO3)2", "space_group": "C2/m", "property": "band gap", "method": {"name": "HSE06, without phonons or spin–orbit coupling, but for the values that name the coupling", "program": "dft", "known_error": "In our tests on crystals other than halides to which it gave 4 to 6 eV, HSE06 missed 14 measured band gaps by 0.4 eV on average, nearly always too narrow, and 28 edges of absorption by as much, either way."}, "notes": ["HSE06's band edges were sought on its k-mesh, at points where the ground state's bands lie at or near their edges, and where its own levels pointed to a narrower gap. So a place that symmetry doesn't fix is usually taken from those bands, and is only rough.", "The change that spin–orbit coupling makes to the gap is from HSE06 made self-consistent with it.", "Coordinates of k are in the reciprocal axes of the conventional cell."], "values": {"band_gap_eV": 4.05, "gap_type": "indirect", "valence_top_at": "near k = (0.02, 0.52, −0.49)", "conduction_bottom_at": "zone-boundary point k = (1, 0, −0.5)", "least_direct_gap_eV": 4.31, "least_direct_gap_at": "zone-boundary point k = (0.5, 0.5, 0)", "band_gap_with_spin_orbit_eV": 4.05, "least_direct_gap_with_spin_orbit_eV": 4.3}, "structure": {"cell": {"a": 10.108, "b": 5.266, "c": 8.66, "beta": 108.79}, "sites": [["K", "4i", 0.1775, 0, 0.6512], ["Hg", "2a", 0, 0, 0], ["N", "4i", 0.5006, 0, 0.3289], ["O", "4i", 0.3704, 0, 0.2698], ["O", "8j", 0.0664, 0.2934, 0.3583]], "relaxed_in": "r²SCAN", "starting_structure": "a calculated one from the Alexandria database"}, "ground_state": {"method": "r²SCAN", "program": "dft", "energy_above_hull_meV_per_atom": 62, "band_gap_eV": 3.41, "band_gap_with_spin_orbit_eV": 3.4, "magnetic_order": "none"}, "run_times": {"this_property": ["HSE06 single point with band energies, 2 runs (11 atoms): 11 s (24 k-points, bands at 3 k-points) and 18 s (30 k-points, bands at 10 k-points) on 16 vCPUs (Intel Xeon).", "HSE06+SOC single point with band energies (11 atoms, 24 k-points, bands at 3 k-points): 94 s on 16 vCPUs (Intel Xeon).", "Together these used 33 vCPU-minutes."]}}